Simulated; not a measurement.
{"formula": "ErCu3O2(SeO3)2Cl", "space_group": "Pmmn", "property": "electronic permittivity and Born charges", "method": {"name": "HSE06 perturbation theory, with the ions held, on the structure from r²SCAN, in its magnetic order", "program": "our DFT code", "known_error": "In our tests of HSE06 on 15 magnetic insulators, beside four in which it gave no value or didn't finish, the electronic permittivity was typically 6% from the measured one, and no crystal's mean error was much over 10%, except in two compounds of Eu, whose values were 20 and 51% too high, but no tested crystal had 4f in the core."}, "notes": ["The indices and the reflectance, at normal incidence, hold well below the gap and above the vibrations, and the polarisability is by Clausius and Mossotti's relation. A single permittivity is a mean over directions, and the single index and the reflectance follow from the mean electronic permittivity. The principal indices are listed lowest first, and the birefringence is their spread.", "Tensors have x along a and y in the plane of a and b, and a Born tensor is that of the atom at its site's listed position, with a row for each direction of the field. An element's sites are numbered in the structure's order.", "The structure's stability wasn't tested in HSE06.", "The remaining notes are on the crystal's structure and ground state.", "Er is calculated as trivalent, with its 4f electrons held in the core, so their moment and levels are left out. Its PAW file is pslibrary's, regenerated with an added f projector that was set by agreement with VASP.", "r²SCAN can choose the wrong magnetic order, or give one to a crystal that really has none."], "caution": "Some of these results are doubtful; see the notes after them.", "structure": {"origin_choice": 2, "cell": {"a": 6.266, "b": 9.402, "c": 6.958}, "sites": [["Er", "2a", 0.25, 0.25, 0.2641], ["Cu", "2a", 0.25, 0.25, 0.7942], ["Cu", "4c", 0, 0, 0], ["Se", "4e", 0.25, 0.5616, 0.5892], ["Cl", "2b", 0.25, 0.75, 0.1436], ["O", "4e", 0.25, 0.1121, 0.9969], ["O", "4e", 0.25, 0.1195, 0.5734], ["O", "8g", 0.0375, 0.5893, 0.7387]], "relaxed_in": "r²SCAN", "starting_structure": "a measured one from the Crystallography Open Database"}, "values": {"electronic_permittivity": 3.74, "refractive_index": 1.93, "principal_refractive_indices": [1.888, 1.953, 1.962], "birefringence": 0.073, "reflectance_below_the_gap": 0.101, "electronic_polarisability_Å3_per_formula_unit": 23.4, "electronic_permittivity_tensor": [[3.85, 0, 0], [0, 3.82, 0], [0, 0, 3.57]], "born_charges_e": [{"site": "Er", "mean": 4.32, "tensor": [[4.3, 0, 0], [0, 4.46, 0], [0, 0, 4.19]]}, {"site": "Cu1", "mean": 1.91, "tensor": [[1.39, 0, 0], [0, 2.35, 0], [0, 0, 2.0]]}, {"site": "Cu2", "mean": 1.97, "tensor": [[2.17, 0.11, -0.43], [0.29, 1.83, 0], [-0.06, 0.3, 1.92]]}, {"site": "Se", "mean": 2.69, "tensor": [[3.33, 0, 0], [0, 2.64, 0.59], [0, 0.68, 2.09]]}, {"site": "Cl", "mean": -1.45, "tensor": [[-1.6, 0, 0], [0, -1.63, 0], [0, 0, -1.12]]}, {"site": "O1", "mean": -1.86, "tensor": [[-2.03, 0, 0], [0, -1.91, 0.01], [0, -0.1, -1.63]]}, {"site": "O2", "mean": -1.75, "tensor": [[-1.02, 0, 0], [0, -2.66, -0.25], [0, 0.43, -1.56]]}, {"site": "O3", "mean": -1.72, "tensor": [[-2.25, 0.28, 0.94], [0.62, -1.24, -0.28], [0.34, 0.06, -1.68]]}]}, "ground_state": {"method": "r²SCAN", "program": "our DFT code", "energy_above_hull_meV_per_atom": 0, "magnetic_order_without_4f_moments": "ferromagnetic", "kind_of_order_is_decided_in_this_method": false}, "notes_on_the_results": {"notes": ["Where the gap without exact exchange is narrow or closed, as it is here, HSE06's electronic permittivity can be far off.", "The remaining notes are on the crystal's structure and ground state.", "The magnetic order is undecided, since the lowest states are too close to rank with confidence.", "The gap depends on the order: in r²SCAN and on the same k-points, another state, with opposed spins and no net moment, has a gap that is 0.11 eV wider.", "Without a U, the gap in r²SCAN of a compound with moments on an open d shell can be several times too narrow."]}, "run_times": {"this_property": ["Our DFT code, HSE06 single point (30 atoms, 24 k-points, spin-polarised): 6.2 min on 16 vCPUs (AMD EPYC).", "Our DFT code, HSE06 DFPT permittivity and Born charges with their ground state (30 atoms, 24 k-points, spin-polarised): 61 min on 32 vCPUs (Intel Xeon).", "Together these used 34 vCPU-hours."]}}